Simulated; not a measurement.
{"formula": "Cu2ZnSiTeSe3", "space_group": "Cm", "property": "Pockels effect", "method": {"name": "r²SCAN perturbation theory for χ⁽²⁾, the Raman tensors, the Born charges and the vibrations at Γ, in a clamped cell at 0 K and at low optical frequency", "program": "The DFT code, with our own scripts for combining those by Veithen, Gonze and Ghosez's formula", "known_error": "The error of these figures isn't known, since our tests against measurement counted no such run."}, "notes": ["Copper's filled 3d levels lie too high in r²SCAN, which often makes the gap far too narrow, so the electrons' response may be several times too large.", "The values leave out spin–orbit coupling.", "The remaining notes are on the crystal's structure and ground state.", "r²SCAN puts Cu's and Ag's filled d levels too high, so such a compound's gap is typically 0.6 to 1.1 eV too narrow, and can close."], "caution": "Some of these results are doubtful; see the notes after them.", "values": {"largest_r_pm_per_V": null, "largest_n3r_pm_per_V": null, "largest_n3r_over_the_permittivity_along_the_field_pm_per_V": null}, "structure": {"cell": {"a": 8.013, "b": 7.932, "c": 6.888, "beta": 124.97}, "sites": [["Cu", "4b", 0, 0.2351, 0], ["Zn", "2a", 0.4957, 0, 0.4789], ["Si", "2a", 0.9779, 0, 0.4797], ["Te", "2a", 0.3614, 0, 0.7488], ["Se", "2a", 0.873, 0, 0.7303], ["Se", "4b", 0.3649, 0.264, 0.2343]], "relaxed_in": "r²SCAN", "starting_structure": "a calculated one from the Open Quantum Materials Database"}, "ground_state": {"method": "r²SCAN", "program": "dft", "energy_above_hull_meV_per_atom": 30, "magnetic_order": "none"}, "notes_on_the_results": {"notes": ["This run failed a check, so its figures are only in these notes, as calculated, and aren't given as values. In r²SCAN the least direct gap is only 0.67 eV, under our limit of 0.7 eV, below which a response of third order depends strongly on the gap, and may not be converged.", "The electrons' response keeps r²SCAN's own gap, which is about 0.7 eV on its k-mesh, though a mesh can miss the band edges. The cell is clamped, as above its acoustic resonances, so the part that a piezoelectric strain adds is left out.", "r in pm/V, with its electrons' and its ions' parts in brackets, and x along a, y along b and z normal to both: r₅₁ = −3.90 (−3.65, −0.25), r₁₃ = −3.65 (−3.89, +0.24), r₂₃ = +1.72 (+1.38, +0.34), r₁₁ = −1.21 (−0.81, −0.40), r₅₃ = −1.12 (−0.82, −0.30), r₃₃ = −1.07 (−1.20, +0.13), and the other independent entries are smaller.", "The largest coefficient for any polarisation of the light and direction of the field is 6.20 pm/V, for light polarised at θ = 51° from z and φ = 0° from x, and a field at θ = 53° from z and φ = 0° from x. The clamped permittivity along that field is 11.2.", "Of that coefficient, taken as positive, the electrons give +5.67 pm/V and the ions +0.53. The ions' largest parts come from the vibrations at 190 cm⁻¹ (+0.88 pm/V, with its kinetic energy 53% on Se, 23% on Zn, 13% on Te and 11% on Cu) and 191 cm⁻¹ (+0.26 pm/V, with 57% on Se, 21% on Cu, 11% on Te and 10% on Zn).", "The electrons' refractive index n at low frequency is 2.963 for light polarised along b; 2.995 along a; 3.089 along z (x lies along a, and z is normal to a and b). A field E changes the refractive index n by −n³rE/2.", "The product n³r reaches 173 pm/V, for about the same light and field as r.", "The ratio of n³r to the clamped permittivity along the field reaches 15.4 pm/V, for about the same light and field as r."]}, "run_times": {"this_property": ["r²SCAN DFPT Raman tensors and χ⁽²⁾ with their ground state (8 atoms, 4×4×4 k-mesh, 384-point k-mesh for the density and further k-points of its own for the field's response): 17 min on 16 vCPUs (AMD EPYC).", "r²SCAN DFPT Γ-point phonons, permittivity and Born charges with their ground state (8 atoms, 245 k-points, further k-points of its own for the field's response): 2.4 min on 16 vCPUs (AMD EPYC).", "Together these used 5.1 vCPU-hours."]}}